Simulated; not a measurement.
{"formula": "Ti5Re4Ga", "space_group": "P4/mmm", "property": "electric field gradients and quadrupole couplings", "method": {"name": "r²SCAN", "program": "dft", "known_error": "In our tests on 74 crystals, 83 quadrupole couplings of various elements lay typically 10% from the measured ones, and within 25% four times in five, though small ones can be far off."}, "notes": ["The gradients are for atoms at rest. Vzz is the tensor's principal value of largest size. A coupling is the size of eQVzz/h, for the isotope's tabulated quadrupole moment Q (Stone, IAEA, INDC(NDS)-0833, 2021). A site's number counts its element's sites in the structure's order. The gradients are calculated with harder PAW data than usual, which can change the gradients at elements other than Re by about a tenth.", "Spin–orbit coupling is left out, which can move the gradients at and beside Re. In our tests it moved some heavy elements' by next to nothing, and Bi's in Bi₂Se₃ by over half."], "caution": "Some of these results are doubtful; see the notes after them.", "values": {"sites": {"Ti1": {"Vzz_1e21_V_per_m2": 0.39, "asymmetry": 0.0, "isotope": "49Ti", "quadrupole_coupling_size_MHz": 2.31, "highest_NQR_line_MHz": 0.496}, "Ti2": {"Vzz_1e21_V_per_m2": -0.62, "asymmetry": 0.0, "isotope": "49Ti", "quadrupole_coupling_size_MHz": 3.73, "highest_NQR_line_MHz": 0.8}, "Ti3": {"Vzz_1e21_V_per_m2": 0.76, "asymmetry": 0.0, "isotope": "49Ti", "quadrupole_coupling_size_MHz": 4.54, "highest_NQR_line_MHz": 0.974}, "Re1": {"Vzz_1e21_V_per_m2": -4.97, "asymmetry": 0.0, "Vzz_axis": "along c", "isotope": "187Re", "quadrupole_coupling_size_MHz": 233, "highest_NQR_line_MHz": 69.9}, "Re2": {"Vzz_1e21_V_per_m2": 10.4, "asymmetry": 0.0, "Vzz_axis": "along c", "isotope": "187Re", "quadrupole_coupling_size_MHz": 487, "highest_NQR_line_MHz": 146}, "Ga": {"Vzz_1e21_V_per_m2": -2.73, "asymmetry": 0.0, "isotope": "69Ga", "quadrupole_coupling_size_MHz": 11.3, "highest_NQR_line_MHz": 5.64}}}, "structure": {"cell": {"a": 3.144, "c": 15.292}, "sites": [["Ti", "1a", 0, 0, 0], ["Ti", "2g", 0, 0, 0.2005], ["Ti", "2g", 0, 0, 0.3952], ["Re", "2h", 0.5, 0.5, 0.1009], ["Re", "2h", 0.5, 0.5, 0.3043], ["Ga", "1d", 0.5, 0.5, 0.5]], "relaxed_in": "r²SCAN", "starting_structure": "a calculated one from the Alexandria database"}, "ground_state": {"method": "r²SCAN", "program": "dft", "energy_above_hull_meV_per_atom": 24, "magnetic_order": "none"}, "notes_on_the_results": {"notes": ["At Re1, a coarser mesh of k-points changes the gradient by 6%.", "By Löwdin's projections, Re1's d orbitals hold 6.16 electrons, and dxy + dx²−y² − (dxz + dyz)/2 − dz² is 0.00, with z along the axis of Vzz; Re2's d orbitals hold 6.15 electrons, and dxy + dx²−y² − (dxz + dyz)/2 − dz² is +0.02, with z along the axis of Vzz. These counts move charge from anions to cations, so they compare only between sites with like neighbours, and to about 0.03 electron. A positive imbalance makes Vzz more positive, but uneven p orbitals, which aren't counted, often outweigh it.", "At Ti1, Ti2, Ti3 and Ga, a coarser mesh of k-points may change the gradient by up to a quarter, or by 0.04 × 10²¹ V/m² where it is small."]}, "run_times": {"this_property": ["r²SCAN single point with electric field gradients (10 atoms, 2,592 k-points, 800 eV cutoff): 79 s on 16 vCPUs (Intel Xeon).", "r²SCAN single point with electric field gradients (10 atoms, 1,176 k-points, 800 eV cutoff): 2.9 min on 4 vCPUs (Intel Xeon).", "r²SCAN single point (10 atoms, 576 k-points): 42 s on 4 vCPUs (Intel Xeon).", "Together these used 36 vCPU-minutes."]}}